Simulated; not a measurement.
{"formula": "Zr6RuTe2", "space_group": "P-62m", "property": "surface energy and work function", "of": {"face": "(1 1 -2 0)", "terminations": ["Zr, with 2 Zr at 0.34 Å beneath it as cut", "2 Zr, with RuTe2 at 0.97 Å beneath it as cut"]}, "method": {"name": "r²SCAN on a slab", "program": "dft", "known_error": "In our r²SCAN tests, work functions were 0.2 eV too low on average and up to 0.7 (37 faces of 16 crystals), and five elements' mean surface energies within 21% of measurement; compounds' are untested."}, "notes": ["The surface stress is rough: in our test on one face of a metal, it went from 0.8 to 1.9 N/m with the mesh and the thickness.", "The cut breaks 20.2 Zr–Zr (3.28 to 3.33 Å), 16.2 Zr–Te (3.00 to 3.03 Å) and 2.0 Zr–Ru (3.20 Å) bonds per nm², for the two new faces together.", "The slab's two sides differ, so its energy and stress are their means, and any pair of numbers is in the order of the terminations.", "The slab is bare and stoichiometric. A learned potential (PET-OMat) chose its cut and starting positions, from which r²SCAN relaxed it, with its middle held. A reconstruction may have been missed, and no other thickness was tried.", "The values leave out spin–orbit coupling."], "values": {"mean_surface_energy_J_per_m2": 1.36, "work_function_eV": [3.72, 3.1], "mean_tensile_surface_stress_averaged_over_directions_N_per_m": 0.4, "outer_atoms_move_out_from_slab_middle_A": [{"Zr": 0.01}, {"Zr": -0.17}]}, "structure": {"cell": {"a": 7.881, "c": 3.629}, "sites": [["Zr", "3f", 0.4063, 0, 0], ["Zr", "3g", 0.753, 0, 0.5], ["Ru", "1a", 0, 0, 0], ["Te", "2d", "1/3", "2/3", 0.5]], "relaxed_in": "r²SCAN", "starting_structure": "a calculated one from the Materials Cloud three-dimensional crystals database, as copied in the data set Massive Atomic Diversity", "slab": {"atoms": 27, "thickness_A": 11.8, "surface_cell": {"a": 3.63, "b": 13.65, "gamma": 90.0}}}, "ground_state": {"method": "r²SCAN", "program": "dft", "energy_above_hull_meV_per_atom": 1, "magnetic_order": "none"}, "run_times": {"this_property": ["The learned potential PET-OMat, first guess at the structure, which DFT may not use (9 atoms): 12 s on 4 vCPUs (AMD EPYC).", "The learned potential PET-OMat, screening and relaxations of candidate slabs, 3 runs (at most 112 atoms): from 23 s (1 face) to 3.4 min (9 faces) on 16 vCPUs (AMD EPYC), summing to 4.6 min.", "r²SCAN relaxation in a fixed cell (18 atoms, 50 k-points, cell with vacuum, 10 steps): 2.8 min on 4 vCPUs (Intel Xeon 6975P-C).", "r²SCAN relaxation in a fixed cell, 2 runs (27 atoms, cell with vacuum): 33 s (25 k-points, 7 steps) and 87 s (30 k-points, 5 steps) on 16 vCPUs (Intel Xeon).", "r²SCAN single point, 3 runs (cell with vacuum): from 14 s (18 atoms, 105 k-points) to 24 s (27 atoms, 49 k-points) on 16 vCPUs, summing to 62 s.", "r²SCAN single point, 3 runs (9 atoms): from 40 s (882 k-points) to 2.2 min (1,050 k-points) on 4 vCPUs (Intel Xeon), summing to 5.0 min.", "Together these used 2.6 vCPU-hours.", "These runs were for 3 cuts of its faces together."]}}